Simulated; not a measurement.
{"formula": "TiMnFeSb", "space_group": "F-43m", "property": "magnetic ground state among collinear orders", "method": {"name": "r²SCAN", "program": "dft", "known_error": "On metals of V to Ni other than oxides and halides in our tests, it told rightly whether a magnet has a net moment or is an antiferromagnet in 82 of 96, made strong magnets' net moments 14% too large on average, and gave moments to 13 of 22 that have no magnetic order. Its competing phases and elements may have used any of our builds. Put on one zero, their energies agreed within 0.13 meV per atom in nine of ten, but about one magnetic run in fifty ended in another state."}, "notes": ["The moments are spins alone, and a site's is that within a sphere whose radius is about 0.4 of its atom's shortest bond.", "The values with spin–orbit coupling rest on a further run, with no atom moved and the spins started along c. All the others leave it out.", "Moments that are too large can reverse the polarisation's sign, as they do in iron.", "r²SCAN puts the magnetic metals Cr, Fe and Co too low in energy beside many of their compounds, so one that has been made can seem unstable, most of all where that element is among its competing phases.", "In our tests r²SCAN made most magnetic metals' net moments too large, a few by over half. A weak moment can be several times too large, and even a large one may not be real."], "caution": "Some of these results are doubtful; see the notes after them.", "structure": {"cell": {"a": 6.253}, "sites": [["Ti", "4a", 0, 0, 0], ["Mn", "4c", 0.25, 0.25, 0.25], ["Fe", "4d", 0.75, 0.75, 0.75], ["Sb", "4b", 0.5, 0.5, 0.5]], "relaxed_in": "r²SCAN", "starting_structure": "a calculated one from the Open Quantum Materials Database"}, "values": {"magnetic_order": "ferrimagnetic", "kind_of_order_is_decided_in_this_method": true, "net_moment_μB_per_formula_unit": 4.31, "magnetisation_T": 0.82, "site_moments_μB": {"Ti": -1.09, "Mn": 3.29, "Fe": 2.55}, "spin_polarisation_at_fermi_level_percent": -74, "with_spin_orbit": {"sizes_of_spin_moments_μB": {"Ti": 1.09, "Mn": 3.29, "Fe": 2.54}, "net_spin_moment_μB_per_formula_unit": 4.31}, "without_it_on_the_same_k_points": {"sizes_of_spin_moments_μB": {"Ti": 1.09, "Mn": 3.29, "Fe": 2.55}, "net_spin_moment_μB_per_formula_unit": 4.32}, "list_of_orders": [{"order": "parallel spins on Mn and Fe with Ti opposed", "energy_meV_per_magnetic_atom": 0}, {"order": "spins opposed in 3/4 of the Mn–Ti pairs at 2.71 Å, all of the Fe–Ti pairs at 2.71 Å and 1/4 of the Fe–Mn pairs at 3.13 Å (0.9 μB on Ti)", "energy_meV_per_magnetic_atom": 65}, {"order": "spins opposed in all of the Mn–Ti pairs at 2.71 Å, all of the Fe–Ti pairs at 2.71 Å and 1/6 of the Fe–Mn pairs at 3.13 Å (1.1 μB on only half of the Ti)", "energy_meV_per_magnetic_atom": 68}, {"order": "Fe opposed to Mn (spins opposed in all of the Mn–Ti pairs at 2.71 Å, none of the Fe–Ti pairs at 2.71 Å and all of the Fe–Mn pairs at 3.13 Å) (0.2 μB on Ti, 1.5 μB on Mn and 1.3 μB on Fe)", "energy_meV_per_magnetic_atom": 290}]}, "ground_state": {"method": "r²SCAN", "program": "dft", "energy_above_hull_meV_per_atom": 170}, "notes_on_the_results": {"notes": ["By their coarse meshes of k-points, the list's energies can be several meV off.", "The polarisation is averaged over about 0.1 eV, and is negative since it favours the minority spin.", "This is the lowest state found from 11 collinear starts. The list's distances and energies, per Mn or Fe atom, are from rougher runs with fewer k-points, on the structure relaxed from parallel spins. With the two compared states relaxed and with the full k-points, the best other state of short period whose large spins aren't parallel (spins opposed in 1/3 of the Fe–Mn pairs at 3.13 Å) lies 90 meV per Mn or Fe atom higher. An order that turns over less often, as with two layers up and two down, or unevenly, as with one spin in four, lies closer to parallel spins, at +53 meV per Mn or Fe atom with the full k-points, but isn't counted as the best other state. At least one more order whose period is longer than the shortest in its direction lies closer too, and isn't counted either. The list leaves out further states, from +69 up."]}}